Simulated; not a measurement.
{"formula": "NiPt", "space_group": "Cmcm", "property": "magnetic ground state among collinear orders", "method": {"name": "r²SCAN", "program": "dft", "known_error": "On metals of V to Ni other than oxides and halides in our tests, it told rightly whether a magnet has a net moment or is an antiferromagnet in 82 of 96, made strong magnets' net moments 14% too large on average, and gave moments to 13 of 22 that have no magnetic order. Its competing phases and elements may have used any of our builds. Put on one zero, their energies agreed within 0.13 meV per atom in nine of ten, but about one magnetic run in fifty ended in another state."}, "notes": ["The moments are spins alone, and a site's is that within a sphere whose radius is about 0.4 of its atom's shortest bond.", "The values with spin–orbit coupling rest on a further run, with no atom moved and the spins started along c. All the others leave it out.", "Moments that are too large can reverse the polarisation's sign, as they do in iron.", "In our tests r²SCAN made most magnetic metals' net moments too large, a few by over half. A weak moment can be several times too large, and even a large one may not be real."], "caution": "Some of these results are doubtful; see the notes after them.", "structure": {"cell": {"a": 2.691, "b": 9.783, "c": 4.042}, "sites": [["Ni", "4c", 0, 0.0722, 0.25], ["Pt", "4c", 0, 0.3323, 0.25]], "relaxed_in": "r²SCAN", "starting_structure": "a calculated one from the Alexandria database"}, "values": {"magnetic_order": "ferromagnetic", "kind_of_order_is_decided_in_this_method": true, "net_moment_μB_per_formula_unit": 1.34, "magnetisation_T": 0.59, "site_moments_μB": {"Ni": 1.05, "Pt": 0.37}, "spin_polarisation_at_fermi_level_percent": -72, "with_spin_orbit": {"sizes_of_spin_moments_μB": {"Ni": 1.0, "Pt": 0.36}, "net_spin_moment_μB_per_formula_unit": 1.29}, "without_it_on_the_same_k_points": {"sizes_of_spin_moments_μB": {"Ni": 1.04, "Pt": 0.36}, "net_spin_moment_μB_per_formula_unit": 1.33}, "list_of_orders": [{"order": "parallel spins", "energy_meV_per_magnetic_atom": 0}, {"order": "spins opposed in none of the Ni–Ni pairs at 2.46 Å, none at 2.69 Å and all at 4.24 Å (0.1 μB on Pt)", "energy_meV_per_magnetic_atom": 31}, {"order": "spins opposed in all of the Ni–Ni pairs at 2.46 Å, none at 2.69 Å and all at 4.24 Å (0.1 μB on Pt)", "energy_meV_per_magnetic_atom": 32}, {"order": "spins opposed in all of the Ni–Ni pairs at 2.46 Å, none at 2.69 Å and none at 4.24 Å", "energy_meV_per_magnetic_atom": 48}]}, "measured": ["Measured on Ni0.5Pt0.5 (alloy, Fm-3m): ordered moment 0.28 μB (for Ni, magnetic diffuse neutron scattering).", "Measured on Ni0.5Pt0.5 (alloy, Fm-3m): ordered moment 0.17 μB (for Pt, magnetic diffuse neutron scattering).", "Measured on Ni0.5Pt0.5 (alloy, Fm-3m): saturation moment per atom 0.22 μB (average moment per atom).", "Measured on NiPt (disordered, Fm-3m): saturation moment per atom 0.25 μB (disordered, vibrating sample magnetometer)."], "ground_state": {"method": "r²SCAN", "program": "dft", "energy_above_hull_meV_per_atom": 93}, "notes_on_the_results": {"notes": ["By their coarse meshes of k-points, the list's energies can be several meV off.", "The polarisation is averaged over about 0.1 eV, and is negative since it favours the minority spin.", "The crystal lies 93 meV per atom above another structure of this formula, one from the Materials Project in space group P4/mmm.", "This is the lowest state found from 19 collinear starts. The list's distances and energies, per Ni, are from rougher runs with fewer k-points, on the structure relaxed from parallel spins. With the two compared states relaxed and with the full k-points, the best other state lies 26 meV per Ni higher. The list leaves out further states, from +53 up."]}}